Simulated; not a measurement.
{"formula": "Tl3BiSe4", "space_group": "R-3m", "property": "Bader charges", "method": {"name": "r²SCAN+rVV10, with Bader's analysis of the density", "program": "our DFT code", "known_error": "In our tests on over 100 crystals, our DFT code's and VASP's mean charges of an element differed by 0.01 e in the median, and by about 0.3 e at most, in perchlorates, where our DFT code's match a calculation with all the electrons."}, "notes": ["Sites are numbered by element in the order of the structure's list, and are given only where an element's atoms differ by 0.05 e or more.", "A Bader charge is not an oxidation state: in a salt it's usually smaller, and in an alloy it also counts how the atoms share the space.", "Our own script averages the atoms' charges, and gives any maximum of the density on a bond between two like atoms of a non-metal or metalloid to those atoms.", "Electrons between the atoms, as in an electride, count as an atom's unless the density has a maximum there.", "The values leave out spin–orbit coupling.", "The remaining notes are on the crystal's structure and ground state.", "The ground state's two gaps alone don't show whether spin–orbit coupling has inverted the bands."], "caution": "The crystal's structure or ground state is in some doubt; see the notes after the results.", "values": {"mean_charges_e": {"Tl": 0.64, "Bi": 1.13, "Se": -0.76}, "charges_of_unlike_sites_e": {"Tl1": 0.81, "Tl2": 0.55, "Se1": -0.83, "Se2": -0.69}, "mean_basin_volumes_Å3": {"Tl": 27.1, "Bi": 23.8, "Se": 30.6}}, "structure": {"cell": {"a": 4.203, "c": 44.601}, "sites": [["Tl", "3a", 0, 0, 0], ["Tl", "6c", 0, 0, 0.2518], ["Bi", "3b", 0, 0, 0.5], ["Se", "6c", 0, 0, 0.1292], ["Se", "6c", 0, 0, 0.3685]], "relaxed_in": "r²SCAN+rVV10", "starting_structure": "a calculated one from the Alexandria database"}, "ground_state": {"method": "r²SCAN+rVV10", "program": "our DFT code", "energy_above_hull_meV_per_atom": 19, "magnetic_order": "none"}, "notes_on_the_results": {"notes": ["The remaining notes are on the crystal's structure and ground state.", "The ground state's bands, in r²SCAN+rVV10, touch or overlap only slightly, and that functional can close a real gap."]}, "run_times": {"this_property": ["Our DFT code, r²SCAN+rVV10 single point with Bader charges (8 atoms, 196 k-points): 29 s on 4 vCPUs (Intel Xeon)."]}}